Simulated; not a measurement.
{"formula": "TaO(PO4)", "space_group": "Cc", "property": "elastic stiffness", "method": {"name": "r²SCAN, from the stresses under strains of about 1% with the atoms relaxed, at 0 K", "program": "dft", "known_error": "In our tests of r²SCAN on semiconductors and insulators without moments, the bulk modulus was typically 6% from the measured one (167 crystals), and the shear modulus 4%, mostly too high (57)."}, "notes": ["The constants are the independent ones, in Voigt's notation, with x along a and y in the plane of a and b.", "The first three moduli are a polycrystal's, as Hill's means of Reuss's and Voigt's bounds, and they give the sound speeds and the Debye temperature. The hydrostatic bulk modulus is a single crystal's, in the limit of zero pressure. The minimum conductivity is Cahill's estimate of what vibrations alone would carry in the same solid fully disordered, at high temperature, and isn't the crystal's.", "An elastically stable crystal can still have unstable vibrations.", "The values leave out spin–orbit coupling.", "The remaining notes are on the crystal's structure and ground state.", "In a wide-gap oxide of Ti, V, Nb, Ta, Mo or W, the gap in r²SCAN is typically 0 to 15% below the measured edge of absorption, by our tests."], "caution": "Some of these results are doubtful; see the notes after them.", "structure": {"cell": {"a": 7.442, "b": 7.404, "c": 7.486, "beta": 120.39}, "sites": [["Ta", "4a", 0, 0.247, 0], ["P", "4a", 0.2432, 0.3734, 0.7435], ["O", "4a", 0.0731, 0.4941, 0.5761], ["O", "4a", 0.149, 0.2538, 0.8406], ["O", "4a", 0.2447, 0.1791, 0.2448], ["O", "4a", 0.337, 0.2547, 0.6453], ["O", "4a", 0.4144, 0.4925, 0.9125]], "relaxed_in": "r²SCAN", "starting_structure": "a calculated one from the Open Quantum Materials Database"}, "values": {"bulk_modulus_GPa": 81.2, "shear_modulus_GPa": 55.7, "young_modulus_GPa": 136, "poisson_ratio": 0.22, "elastically_stable": true, "elastic_constants_GPa": {"C11": 318, "C12": 68.3, "C13": 124, "C22": 61.0, "C23": 17.8, "C33": 220, "C44": 31.8, "C55": 120, "C66": 66.1, "C15": -75.0, "C25": -1.3, "C35": 12.1, "C46": -3.4}, "density_g_per_cm3": 5.45, "hydrostatic_bulk_modulus_GPa": 49.1, "bulk_modulus_bounds_GPa": [49.1, 113], "shear_modulus_bounds_GPa": [41.9, 69.6], "universal_anisotropy_index": 4.6, "bulk_over_shear_modulus": 1.46, "young_moduli_along_x_y_z_GPa": [139, 42.8, 151], "linear_compressibilities_along_x_y_z_per_TPa": [-3.41, 18.7, 5.07], "longitudinal_sound_speed_km_per_s": 5.34, "transverse_sound_speed_km_per_s": 3.2, "mean_sound_speed_km_per_s": 3.54, "debye_temperature_K": 451, "minimum_lattice_thermal_conductivity_W_per_m_K": 1.2}, "ground_state": {"method": "r²SCAN", "program": "dft", "energy_above_hull_meV_per_atom": 20, "magnetic_order": "none"}, "notes_on_the_results": {"notes": ["The crystal is so anisotropic that its polycrystal's moduli are only a rough guide.", "The remaining notes are on the crystal's structure and ground state.", "The crystal lies 20 meV per atom above another structure of this formula, one from the Materials Project in space group Pnma."]}, "run_times": {"this_property": ["r²SCAN relaxation in a fixed cell for the elastic constants, 9 runs (14 atoms, 128 k-points): from 7 s (1 step) to 36 s (7 steps) on 16 vCPUs, summing to 3.1 min."]}}